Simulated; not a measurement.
{"formula": "NiCu3", "space_group": "Cmmm", "property": "plasma frequency and Fermi velocity", "method": {"name": "r²SCAN", "program": "The DFT code and BoltzTraP2 26.3.1", "known_error": "In our tests on 28 metals, its plasma frequencies missed the measured ones by 13% in the median and were mostly too high, most of all in the magnets Fe and FeSn, at 1.7 and 2.6 times the measured."}, "notes": ["BoltzTraP2 interpolated the bands from 764 irreducible k-points. The sums over the Fermi surface are at 300 K, without spin–orbit coupling. The plasma frequency is Drude's, unscreened. All electrons are taken to have one mean free path λ, which isn't calculated. Correlations that make electrons heavier are left out.", "These are the figures of the magnetic order that is given, and can change much with that order."], "caution": "The crystal's structure or ground state is in some doubt; see the notes after the results.", "values": {"plasma_frequency_eV": 7.08, "rms_fermi_velocity_1e5_m_per_s": 6.94, "resistivity_times_mean_free_path_1e-16_ohm_m2": 7.33, "lowest_plasma_frequency_eV": 6.49, "highest_plasma_frequency_eV": 7.35, "resistivity_times_mean_free_path_along_best_axis_1e-16_ohm_m2": 6.55, "resistivity_times_mean_free_path_along_worst_axis_1e-16_ohm_m2": 9.23, "spin_polarisation_of_current_percent": 21}, "structure": {"cell": {"a": 2.638, "b": 4.118, "c": 8.248}, "sites": [["Ni", "2a", 0, 0, 0], ["Cu", "2d", 0, 0, 0.5], ["Cu", "4l", 0, 0.5, 0.2471]], "relaxed_in": "r²SCAN", "starting_structure": "a calculated one from the Materials Project"}, "ground_state": {"method": "r²SCAN", "program": "dft", "energy_above_hull_meV_per_atom": 61, "magnetic_order": "ferromagnetic", "kind_of_order_is_decided_in_this_method": false}, "notes_on_the_results": {"notes": ["The plasma frequency is 7.35 eV along a, 7.35 along b and 6.49 along c, with a root mean square of 7.08.", "The resistivity times λ is 6.55 × 10⁻¹⁶ Ω m² along a, 6.75 along b and 9.23 along c, with a harmonic mean of 7.33.", "The mean plasma frequency is 5.50 eV for the majority spin and 4.45 eV for the minority spin, which add in squares. In these sums the two spins have 0.18 and 0.27 states per eV and atom, with root-mean-square velocities of 8.59 and 5.62 × 10⁵ m/s. With one relaxation time, the current's spin polarisation is 21%, in favour of the majority spin.", "The remaining notes are on the crystal's structure and ground state.", "Another structure of this formula, one built by analogy with a form of PdCu₃, in space group P4/mmm, lies 36 meV per atom below the crystal.", "The magnetic order is undecided, since the lowest states are too close to rank with confidence. DFT often gives a metal weak moments that the real one lacks, so this one's may not be real."]}, "run_times": {"this_property": ["r²SCAN single point with band energies, 3 runs (4 atoms, 4,608 k-points, spin-polarised): from 20 s (bands at 320 k-points) to 30 s (bands at 764 k-points) on 16 vCPUs (AMD EPYC), summing to 71 s.", "BoltzTraP2, band interpolation and Boltzmann transport, 2 runs (4 atoms, 11 bands): 18 s (764 irreducible k-points) and 19 s (273 irreducible k-points) on 4 vCPUs (AMD EPYC).", "Together these used 21 vCPU-minutes."]}}